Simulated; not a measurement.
{"formula": "Y2Ge2O7", "space_group": "P4_32_12", "property": "infrared spectrum", "method": {"name": "r²SCAN, from the harmonic vibrations at Γ and the Born charges", "program": "dft", "known_error": "In our tests of r²SCAN on 200 measured infrared and Raman lines of 41 crystals, half of the frequencies were within 1.6% and nine in ten within 7%, soft ones worst, but no intensity was compared with a measurement."}, "notes": ["By symmetry, the optical modes are 16A1 + 17B1 + 16B2, seen in Raman spectra alone; 16A2, seen in infrared spectra alone; and 32E, seen in both Raman and infrared spectra.", "The lines are at their harmonic, transverse frequencies. Stability away from Γ wasn't calculated. Only some are described one by one, mostly the strongest. Intensities are areas, averaged over directions and for a mole of the formula as it's written. A relative one has the largest as 100. Brackets give the direction of the field that is absorbed. Only the main shares of the kinetic energy are given. A line with no motion named may still stretch bonds.", "The remaining notes are on the crystal's structure and ground state.", "A real form can lie above another if it is made at high pressure or temperature. DFT can also misrank two forms, as r²SCAN puts rutile above anatase, and hcp Co above bcc.", "The gap in r²SCAN is typically 20 to 30% too narrow, by our tests."], "structure": {"cell": {"a": 6.814, "c": 12.412}, "sites": [["Y", "8b", 0.1244, 0.3528, 0.385], ["Ge", "8b", 0.0994, 0.1525, 0.8696], ["O", "4a", 0.1959, 0.1959, 0], ["O", "8b", 0.0313, 0.0771, 0.6264], ["O", "8b", 0.0626, 0.6619, 0.3214], ["O", "8b", 0.1431, 0.3152, 0.205]], "relaxed_in": "r²SCAN", "starting_structure": "a measured one from the Crystallography Open Database"}, "values": {"infrared_active_lines": 48, "strongest_line_cm-1": 676, "its_intensity_km_per_mol": 1709, "total_intensity_km_per_mol": 7984, "highest_polar_longitudinal_frequency_cm-1": 896, "lines": [{"frequency_cm-1": 65, "symmetry": "A2 (∥ c)", "relative_intensity": 0, "raman_active": false, "kinetic_energy": "Y 49%, Ge 27%, O 23%"}, {"frequency_cm-1": 281, "symmetry": "E (⊥ c)", "relative_intensity": 25, "raman_active": true, "kinetic_energy": "O 72%, Y 20%", "motion": "bends Ge₂O₇ groups"}, {"frequency_cm-1": 351, "symmetry": "A2 (∥ c)", "relative_intensity": 24, "raman_active": false, "kinetic_energy": "O 72%, Ge 15%", "motion": "bends Ge₂O₇ groups"}, {"frequency_cm-1": 379, "symmetry": "A2 (∥ c)", "relative_intensity": 21, "raman_active": false, "kinetic_energy": "O 77%, Ge 16%", "motion": "bends Ge₂O₇ groups"}, {"frequency_cm-1": 526, "symmetry": "E (⊥ c)", "relative_intensity": 25, "raman_active": true, "kinetic_energy": "O 79%, Ge 18%", "motion": "bends Ge₂O₇ groups"}, {"frequency_cm-1": 676, "symmetry": "E (⊥ c)", "relative_intensity": 100, "raman_active": true, "kinetic_energy": "O 87%", "motion": "stretches Ge–O antisymmetrically"}, {"frequency_cm-1": 703, "symmetry": "A2 (∥ c)", "relative_intensity": 22, "raman_active": false, "kinetic_energy": "O 89%", "motion": "stretches Ge–O"}, {"frequency_cm-1": 755, "symmetry": "A2 (∥ c)", "relative_intensity": 22, "raman_active": false, "kinetic_energy": "O 91%", "motion": "stretches Ge–O"}, {"frequency_cm-1": 842, "symmetry": "E (⊥ c)", "relative_intensity": 29, "raman_active": true, "kinetic_energy": "O 90%", "motion": "stretches Ge–O"}, {"frequency_cm-1": 887, "symmetry": "E (⊥ c)", "relative_intensity": 0, "raman_active": true, "kinetic_energy": "O 94%", "motion": "stretches Ge–O antisymmetrically"}], "all_absorbing_lines_cm-1": [65, 90, 106, 125, 130, 138, 140, 148, 156, 156, 164, 185, 190, 206, 207, 212, 236, 252, 260, 266, 268, 281, 300, 302, 318, 348, 351, 379, 384, 398, 419, 422, 448, 448, 471, 478, 526, 676, 703, 703, 755, 764, 796, 803, 823, 842, 868, 887], "their_relative_intensities": [0, 1, 0, 0, 1, 1, 2, 2, 0, 3, 0, 6, 0, 19, 5, 4, 8, 3, 4, 18, 1, 25, 15, 0, 9, 4, 24, 21, 0, 13, 5, 0, 20, 6, 7, 7, 25, 100, 22, 0, 22, 0, 18, 4, 2, 29, 12, 1]}, "ground_state": {"method": "r²SCAN", "program": "dft", "energy_above_hull_meV_per_atom": 8, "magnetic_order": "none"}, "notes_on_the_results": {"notes": ["The Born charges, as means over directions and each element's atoms, are 3.83 for Y, 3.43 for Ge and −2.08 for O.", "The remaining notes are on the crystal's structure and ground state.", "The crystal lies 8 meV per atom above another structure of this formula, one from the Materials Project in space group Fd-3m."]}, "run_times": {"this_property": ["r²SCAN DFPT Γ-point phonons, permittivity and Born charges with their ground state (44 atoms, 16 k-points, 16-point k-mesh for the field's response in a reduced basis): 25 min on 16 vCPUs (AMD EPYC)."]}}